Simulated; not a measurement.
{"series": "A molecule breaks one of a surface atom's bonds (the etchant: HCl; the proton's relay: none; the surface: β-Si₃N₄(10-10) with 4.5 NH₂ and 4.5 NH per nm²; the site: 1; the atom's end groups at first: F; the kind of bond: one to the solid; the earlier steps' gas: HF)", "what_changes": "the number of earlier steps on that atom", "about": "These values are gathered from the members' own records, and the series may have further members that aren't given here. A pair of members is compared in the methods that have both. The methods disagree on it if two put it in opposite orders, each by more than any stated margin, and it's otherwise too close to tell if one is within that margin. Signs are counted likewise. A percentage is null where the mean size is within the margin. Agreement between methods doesn't show that they're right.", "quantities": [{"quantity": "the barrier from the lowest earlier minimum on the surface to the saddle, in eV", "methods_and_checks": [{"for": ["0, (*N)₃SiF, bond to *N (a back bond)", "1, (*N)₂SiF₂, bond to *N (a back bond)"], "about": "Plane-wave PAW DFT on slabs in VASP 6.6.1, with no zero-point terms. A learned potential proposed the structures, r²SCAN+rVV10 converged them, and any other method is a single point on those. Where 17 saddles from the same search were set against experiments, mostly for small molecules on silicon and metals, r²SCAN+rVV10's energy from the gas was off by 0.38 eV on average (70% of their mean size), and too low in 16. Against seven measured activation energies of eliminations from silanes, halodisilanes and germanes in the gas, r²SCAN+rVV10 with zero-point terms was off by 0.18 eV on average (8%), and missed our mark on the changes between like reactions (0.28 eV off, or about 100% of their mean size). On those molecules ωB97M-V (7%) and CCSD(T) (5%) met our marks. The highest step of one atom's removal didn't predict the measured activation energies of eight whole etches of Si and SiO₂, and missed our mark. Three of those, all by halogens or their atoms, had a stage for which no path to a stable product was found, and the other five were off by 0.8 eV on average (about 80%). These checks, and any counts of repeated searches, are from calculations in our DFT code, another code. The quickest 26 of 28 steps that were searched afresh in both codes had the same sort of outcome, though in one a search found only a part of the path. Their r²SCAN+rVV10 barriers and other energies differed by a mean 0.018 eV (under 2%), and by at most 0.05 eV but for two reaction energies (0.13 and 0.28 eV), whose searches probably found different products. The other 2 weren't compared. RPBE has no dispersion term, so can put a state that dispersion binds, as it does a large adsorbed molecule, far too high. The methods' agreement is therefore also counted without it. A value “on a cluster” is a hybrid's on the slab, corrected to the named method on a cluster that is cut from it, and so isn't independent of that hybrid's."}, {"for": ["2, (*N)SiF₃, bond to *N (a back bond)"], "about": "Plane-wave PAW DFT on slabs in VASP 6.6.1, with no zero-point terms. A learned potential proposed the structures, r²SCAN+rVV10 converged them, and any other method is a single point on those. Where 17 saddles from the same search were set against experiments, mostly for small molecules on silicon and metals, r²SCAN+rVV10's energy from the gas was off by 0.38 eV on average (70% of their mean size), and too low in 16. Against seven measured activation energies of eliminations from silanes, halodisilanes and germanes in the gas, r²SCAN+rVV10 with zero-point terms was off by 0.18 eV on average (8%), and missed our mark on the changes between like reactions (0.28 eV off, or about 100% of their mean size). On those molecules ωB97M-V (7%) and CCSD(T) (5%) met our marks. The highest step of one atom's removal didn't predict the measured activation energies of eight whole etches of Si and SiO₂, and missed our mark. Three of those, all by halogens or their atoms, had a stage for which no path to a stable product was found, and the other five were off by 0.8 eV on average (about 80%). These checks, and any counts of repeated searches, are from calculations in our DFT code, another code. The quickest 26 of 28 steps that were searched afresh in both codes had the same sort of outcome, though in one a search found only a part of the path. Their r²SCAN+rVV10 barriers and other energies differed by a mean 0.018 eV (under 2%), and by at most 0.05 eV but for two reaction energies (0.13 and 0.28 eV), whose searches probably found different products. The other 2 weren't compared. RPBE has no dispersion term, so can put a state that dispersion binds, as it does a large adsorbed molecule, far too high. The methods' agreement is therefore also counted without it."}], "agreement": {"margin": 0.03, "all methods but CCSD(T) on a cluster and RPBE and ωB97M-V on a cluster": {"on_each_pair's_order": {"agree": 1, "disagree": 0}}, "all methods": {"on_each_pair's_order": {"agree": 1, "disagree": 0}}, "HSE06-D3(BJ) against r²SCAN+rVV10": {"on_each_pair's_order": {"agree": 1, "disagree": 0}, "mean_difference": 0.07, "mean_absolute_difference_as_percent_of_the_mean_size": 3.1}, "rev-vdW-DF2 against r²SCAN+rVV10": {"on_each_pair's_order": {"agree": 1, "disagree": 0}, "mean_difference": -0.135, "mean_absolute_difference_as_percent_of_the_mean_size": 5.9}, "RPBE against r²SCAN+rVV10": {"on_each_pair's_order": {"agree": 1, "disagree": 0}, "mean_difference": -0.15, "mean_absolute_difference_as_percent_of_the_mean_size": 6.6}, "ωB97M-V on a cluster against r²SCAN+rVV10": {"on_each_pair's_order": {"agree": 1, "disagree": 0}, "mean_difference": 0.045, "mean_absolute_difference_as_percent_of_the_mean_size": 2.0}}}, {"quantity": "the largest rise on the whole way from the reactants to the products, any desorption included, in eV", "methods_and_checks": [{"for": ["0, (*N)₃SiF, bond to *N (a back bond)", "1, (*N)₂SiF₂, bond to *N (a back bond)"], "about": "Plane-wave PAW DFT on slabs in VASP 6.6.1, with no zero-point terms. A learned potential proposed the structures, r²SCAN+rVV10 converged them, and any other method is a single point on those. Where 17 saddles from the same search were set against experiments, mostly for small molecules on silicon and metals, r²SCAN+rVV10's energy from the gas was off by 0.38 eV on average (70% of their mean size), and too low in 16. Against seven measured activation energies of eliminations from silanes, halodisilanes and germanes in the gas, r²SCAN+rVV10 with zero-point terms was off by 0.18 eV on average (8%), and missed our mark on the changes between like reactions (0.28 eV off, or about 100% of their mean size). On those molecules ωB97M-V (7%) and CCSD(T) (5%) met our marks. The highest step of one atom's removal didn't predict the measured activation energies of eight whole etches of Si and SiO₂, and missed our mark. Three of those, all by halogens or their atoms, had a stage for which no path to a stable product was found, and the other five were off by 0.8 eV on average (about 80%). These checks, and any counts of repeated searches, are from calculations in our DFT code, another code. The quickest 26 of 28 steps that were searched afresh in both codes had the same sort of outcome, though in one a search found only a part of the path. Their r²SCAN+rVV10 barriers and other energies differed by a mean 0.018 eV (under 2%), and by at most 0.05 eV but for two reaction energies (0.13 and 0.28 eV), whose searches probably found different products. The other 2 weren't compared. RPBE has no dispersion term, so can put a state that dispersion binds, as it does a large adsorbed molecule, far too high. The methods' agreement is therefore also counted without it. A value “on a cluster” is a hybrid's on the slab, corrected to the named method on a cluster that is cut from it, and so isn't independent of that hybrid's."}, {"for": ["2, (*N)SiF₃, bond to *N (a back bond)"], "about": "Plane-wave PAW DFT on slabs in VASP 6.6.1, with no zero-point terms. A learned potential proposed the structures, r²SCAN+rVV10 converged them, and any other method is a single point on those. Where 17 saddles from the same search were set against experiments, mostly for small molecules on silicon and metals, r²SCAN+rVV10's energy from the gas was off by 0.38 eV on average (70% of their mean size), and too low in 16. Against seven measured activation energies of eliminations from silanes, halodisilanes and germanes in the gas, r²SCAN+rVV10 with zero-point terms was off by 0.18 eV on average (8%), and missed our mark on the changes between like reactions (0.28 eV off, or about 100% of their mean size). On those molecules ωB97M-V (7%) and CCSD(T) (5%) met our marks. The highest step of one atom's removal didn't predict the measured activation energies of eight whole etches of Si and SiO₂, and missed our mark. Three of those, all by halogens or their atoms, had a stage for which no path to a stable product was found, and the other five were off by 0.8 eV on average (about 80%). These checks, and any counts of repeated searches, are from calculations in our DFT code, another code. The quickest 26 of 28 steps that were searched afresh in both codes had the same sort of outcome, though in one a search found only a part of the path. Their r²SCAN+rVV10 barriers and other energies differed by a mean 0.018 eV (under 2%), and by at most 0.05 eV but for two reaction energies (0.13 and 0.28 eV), whose searches probably found different products. The other 2 weren't compared. RPBE has no dispersion term, so can put a state that dispersion binds, as it does a large adsorbed molecule, far too high. The methods' agreement is therefore also counted without it."}], "agreement": {"margin": 0.03, "all methods but CCSD(T) on a cluster and RPBE and ωB97M-V on a cluster": {"on_each_pair's_order": {"agree": 1, "disagree": 0}}, "all methods": {"on_each_pair's_order": {"agree": 1, "disagree": 0}}, "HSE06-D3(BJ) against r²SCAN+rVV10": {"on_each_pair's_order": {"agree": 1, "disagree": 0}, "mean_difference": 0.07, "mean_absolute_difference_as_percent_of_the_mean_size": 3.1}, "rev-vdW-DF2 against r²SCAN+rVV10": {"on_each_pair's_order": {"agree": 1, "disagree": 0}, "mean_difference": -0.135, "mean_absolute_difference_as_percent_of_the_mean_size": 5.9}, "RPBE against r²SCAN+rVV10": {"on_each_pair's_order": {"agree": 1, "disagree": 0}, "mean_difference": -0.15, "mean_absolute_difference_as_percent_of_the_mean_size": 6.6}, "ωB97M-V on a cluster against r²SCAN+rVV10": {"on_each_pair's_order": {"agree": 1, "disagree": 0}, "mean_difference": 0.045, "mean_absolute_difference_as_percent_of_the_mean_size": 2.0}}}, {"quantity": "the saddle's energy from the gas, in eV", "methods_and_checks": [{"for": ["0, (*N)₃SiF, bond to *N (a back bond)", "1, (*N)₂SiF₂, bond to *N (a back bond)"], "about": "Plane-wave PAW DFT on slabs in VASP 6.6.1, with no zero-point terms. A learned potential proposed the structures, r²SCAN+rVV10 converged them, and any other method is a single point on those. Where 17 saddles from the same search were set against experiments, mostly for small molecules on silicon and metals, r²SCAN+rVV10's energy from the gas was off by 0.38 eV on average (70% of their mean size), and too low in 16. Against seven measured activation energies of eliminations from silanes, halodisilanes and germanes in the gas, r²SCAN+rVV10 with zero-point terms was off by 0.18 eV on average (8%), and missed our mark on the changes between like reactions (0.28 eV off, or about 100% of their mean size). On those molecules ωB97M-V (7%) and CCSD(T) (5%) met our marks. The highest step of one atom's removal didn't predict the measured activation energies of eight whole etches of Si and SiO₂, and missed our mark. Three of those, all by halogens or their atoms, had a stage for which no path to a stable product was found, and the other five were off by 0.8 eV on average (about 80%). These checks, and any counts of repeated searches, are from calculations in our DFT code, another code. The quickest 26 of 28 steps that were searched afresh in both codes had the same sort of outcome, though in one a search found only a part of the path. Their r²SCAN+rVV10 barriers and other energies differed by a mean 0.018 eV (under 2%), and by at most 0.05 eV but for two reaction energies (0.13 and 0.28 eV), whose searches probably found different products. The other 2 weren't compared. RPBE has no dispersion term, so can put a state that dispersion binds, as it does a large adsorbed molecule, far too high. The methods' agreement is therefore also counted without it. A value “on a cluster” is a hybrid's on the slab, corrected to the named method on a cluster that is cut from it, and so isn't independent of that hybrid's."}, {"for": ["2, (*N)SiF₃, bond to *N (a back bond)"], "about": "Plane-wave PAW DFT on slabs in VASP 6.6.1, with no zero-point terms. A learned potential proposed the structures, r²SCAN+rVV10 converged them, and any other method is a single point on those. Where 17 saddles from the same search were set against experiments, mostly for small molecules on silicon and metals, r²SCAN+rVV10's energy from the gas was off by 0.38 eV on average (70% of their mean size), and too low in 16. Against seven measured activation energies of eliminations from silanes, halodisilanes and germanes in the gas, r²SCAN+rVV10 with zero-point terms was off by 0.18 eV on average (8%), and missed our mark on the changes between like reactions (0.28 eV off, or about 100% of their mean size). On those molecules ωB97M-V (7%) and CCSD(T) (5%) met our marks. The highest step of one atom's removal didn't predict the measured activation energies of eight whole etches of Si and SiO₂, and missed our mark. Three of those, all by halogens or their atoms, had a stage for which no path to a stable product was found, and the other five were off by 0.8 eV on average (about 80%). These checks, and any counts of repeated searches, are from calculations in our DFT code, another code. The quickest 26 of 28 steps that were searched afresh in both codes had the same sort of outcome, though in one a search found only a part of the path. Their r²SCAN+rVV10 barriers and other energies differed by a mean 0.018 eV (under 2%), and by at most 0.05 eV but for two reaction energies (0.13 and 0.28 eV), whose searches probably found different products. The other 2 weren't compared. RPBE has no dispersion term, so can put a state that dispersion binds, as it does a large adsorbed molecule, far too high. The methods' agreement is therefore also counted without it."}], "agreement": {"margin": 0.03, "all methods but CCSD(T) on a cluster and RPBE and ωB97M-V on a cluster": {"on_each_pair's_order": {"agree": 1, "disagree": 0}}, "all methods": {"on_each_pair's_order": {"agree": 1, "disagree": 0}}, "HSE06-D3(BJ) against r²SCAN+rVV10": {"on_each_pair's_order": {"agree": 1, "disagree": 0}, "mean_difference": 0.03, "mean_absolute_difference_as_percent_of_the_mean_size": 3.1}, "rev-vdW-DF2 against r²SCAN+rVV10": {"on_each_pair's_order": {"agree": 1, "disagree": 0}, "mean_difference": -0.085, "mean_absolute_difference_as_percent_of_the_mean_size": 8.7}, "RPBE against r²SCAN+rVV10": {"on_each_pair's_order": {"agree": 1, "disagree": 0}, "mean_difference": 0.4, "mean_absolute_difference_as_percent_of_the_mean_size": 41.0}, "ωB97M-V on a cluster against r²SCAN+rVV10": {"on_each_pair's_order": {"agree": 1, "disagree": 0}, "mean_difference": 0.1, "mean_absolute_difference_as_percent_of_the_mean_size": 10.3}}}, {"quantity": "the adsorption energy, in eV"}, {"quantity": "the reaction energy, in eV", "methods_and_checks": [{"for": ["0, (*N)₃SiF, bond to *N (a back bond)", "1, (*N)₂SiF₂, bond to *N (a back bond)"], "about": "Plane-wave PAW DFT on slabs in VASP 6.6.1, with no zero-point terms. A learned potential proposed the structures, r²SCAN+rVV10 converged them, and any other method is a single point on those. Where 17 saddles from the same search were set against experiments, mostly for small molecules on silicon and metals, r²SCAN+rVV10's energy from the gas was off by 0.38 eV on average (70% of their mean size), and too low in 16. Against seven measured activation energies of eliminations from silanes, halodisilanes and germanes in the gas, r²SCAN+rVV10 with zero-point terms was off by 0.18 eV on average (8%), and missed our mark on the changes between like reactions (0.28 eV off, or about 100% of their mean size). On those molecules ωB97M-V (7%) and CCSD(T) (5%) met our marks. The highest step of one atom's removal didn't predict the measured activation energies of eight whole etches of Si and SiO₂, and missed our mark. Three of those, all by halogens or their atoms, had a stage for which no path to a stable product was found, and the other five were off by 0.8 eV on average (about 80%). These checks, and any counts of repeated searches, are from calculations in our DFT code, another code. The quickest 26 of 28 steps that were searched afresh in both codes had the same sort of outcome, though in one a search found only a part of the path. Their r²SCAN+rVV10 barriers and other energies differed by a mean 0.018 eV (under 2%), and by at most 0.05 eV but for two reaction energies (0.13 and 0.28 eV), whose searches probably found different products. The other 2 weren't compared. RPBE has no dispersion term, so can put a state that dispersion binds, as it does a large adsorbed molecule, far too high. The methods' agreement is therefore also counted without it. A value “on a cluster” is a hybrid's on the slab, corrected to the named method on a cluster that is cut from it, and so isn't independent of that hybrid's."}, {"for": ["2, (*N)SiF₃, bond to *N (a back bond)"], "about": "Plane-wave PAW DFT on slabs in VASP 6.6.1, with no zero-point terms. A learned potential proposed the structures, r²SCAN+rVV10 converged them, and any other method is a single point on those. Where 17 saddles from the same search were set against experiments, mostly for small molecules on silicon and metals, r²SCAN+rVV10's energy from the gas was off by 0.38 eV on average (70% of their mean size), and too low in 16. Against seven measured activation energies of eliminations from silanes, halodisilanes and germanes in the gas, r²SCAN+rVV10 with zero-point terms was off by 0.18 eV on average (8%), and missed our mark on the changes between like reactions (0.28 eV off, or about 100% of their mean size). On those molecules ωB97M-V (7%) and CCSD(T) (5%) met our marks. The highest step of one atom's removal didn't predict the measured activation energies of eight whole etches of Si and SiO₂, and missed our mark. Three of those, all by halogens or their atoms, had a stage for which no path to a stable product was found, and the other five were off by 0.8 eV on average (about 80%). These checks, and any counts of repeated searches, are from calculations in our DFT code, another code. The quickest 26 of 28 steps that were searched afresh in both codes had the same sort of outcome, though in one a search found only a part of the path. Their r²SCAN+rVV10 barriers and other energies differed by a mean 0.018 eV (under 2%), and by at most 0.05 eV but for two reaction energies (0.13 and 0.28 eV), whose searches probably found different products. The other 2 weren't compared. RPBE has no dispersion term, so can put a state that dispersion binds, as it does a large adsorbed molecule, far too high. The methods' agreement is therefore also counted without it."}], "agreement": {"margin": 0.03, "all methods but RPBE": {"on_each_pair's_order": {"agree": 3, "disagree": 0}}, "all methods": {"on_each_pair's_order": {"agree": 1, "disagree": 2}}, "HSE06-D3(BJ) against r²SCAN+rVV10": {"on_each_pair's_order": {"agree": 3, "disagree": 0}, "mean_difference": 0.0333, "mean_absolute_difference_as_percent_of_the_mean_size": 22.0}, "rev-vdW-DF2 against r²SCAN+rVV10": {"on_each_pair's_order": {"agree": 3, "disagree": 0}, "mean_difference": 0.0233, "mean_absolute_difference_as_percent_of_the_mean_size": 16.5}, "RPBE against r²SCAN+rVV10": {"on_each_pair's_order": {"agree": 1, "disagree": 2}, "mean_difference": 0.0733, "mean_absolute_difference_as_percent_of_the_mean_size": 180.2}}}]}